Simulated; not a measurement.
{"formula": "C11H10O3", "space_group": "P2_1", "property": "point defect", "of": {"defect": "Cl on O's site", "site": ["O", "2a", 0.1309, 0.4998, 0.0206]}, "method": {"name": "r²SCAN+rVV10 supercell at one k-point, searched from several starting structures in PBEsol, relaxed in VASP, given its energies by single points in our DFT code, corrected for its size, and set against HSE06's band edges", "program": "VASP 6.6.1 for the supercells' structures, with our DFT code for their energies, our DFT code for the band edges and the permittivity, and pydefect 0.10.1 for the correction", "known_error": "Twenty donors' levels were 0.15 eV from measured ones on average, but the seven deeper than 0.1 eV were 0.4 off and the worst 1.4; formation energies were 0.5 eV off for Schottky and Frenkel pairs, nearly all in halides, and a like calculation of neutral oxygen vacancies was 0.8 eV off. All those tests but the oxygen vacancies' had VASP's energies for the supercells, and not our DFT code's. The cells weren't relaxed again in our DFT code, which would usually change the energies only slightly. A capture's relaxation and emission peak are more sensitive to that."}, "notes": ["The remaining notes are on the crystal's structure and ground state.", "In a crystal of molecules, the gap in r²SCAN+rVV10 was typically 35 to 45% narrower than by G₀W₀ in our tests."], "caution": "Some of these results are doubtful; see the notes after them.", "structure": {"cell": {"a": 7.107, "b": 6.103, "c": 10.294, "beta": 99.34}, "sites": [["C", "2a", 0.0067, 0.0001, 0.0682], ["C", "2a", 0.0017, 0.5, 0.7923], ["C", "2a", 0.058, 0.5159, 0.5076], ["C", "2a", 0.0956, 0.5032, 0.3801], ["C", "2a", 0.1714, 0.481, 0.75], ["C", "2a", 0.2097, 0.9963, 0.0342], ["C", "2a", 0.2024, 0.4715, 0.615], ["C", "2a", 0.2764, 0.4428, 0.3565], ["C", "2a", 0.3842, 0.4126, 0.5898], ["C", "2a", 0.3901, 0.9841, 0.8632], ["C", "2a", 0.4201, 0.3972, 0.4616], ["H", "2a", -0.0144, 0.5377, 0.297], ["H", "2a", 0.0834, 0.0607, 0.4752], ["H", "2a", 0.1325, 0.0081, 0.2744], ["H", "2a", 0.2981, 0.4667, 0.8247], ["H", "2a", 0.301, 0.4314, 0.2555], ["H", "2a", 0.3592, 0.9915, 0.7563], ["H", "2a", 0.4794, 0.1216, 0.9023], ["H", "2a", 0.4607, 0.8304, 0.8955], ["H", "2a", 0.4389, 0.8506, 0.5556], ["H", "2a", 0.4966, 0.3815, 0.6723], ["O", "2a", 0.1309, 0.4998, 0.0206], ["O", "2a", 0.2066, 0.9955, 0.9054], ["O", "2a", 0.3533, 0.9928, 0.116]], "relaxed_in": "r²SCAN+rVV10", "starting_structure": "a measured one from the Crystallography Open Database"}, "values": {"host_band_gap_eV": 2.65, "stable_charges": [1, 0, -1], "transition_levels": [{"charges": "+1/0", "above_valence_band_eV": 0.42, "below_conduction_band_eV": 2.22}, {"charges": "0/-1", "above_valence_band_eV": 2.51, "below_conduction_band_eV": 0.13}], "formation_energy_with_fermi_level_at_valence_band_top_eV": {"+1": -0.02, "0": 0.41, "-1": 2.92}, "formation_energy_with_fermi_level_in_mid_gap_eV": 0.41, "growth_for_these_energies": {"chemical_potentials_from_elements_at_0_K_eV": {"Cl": -1.5, "O": -2.56}, "in_equilibrium_with": ["the phases into which the crystal would decompose, in its place", "elemental C", "solid CH₄ from the Materials Project", "solid H₂O from the Materials Project", "solid (H₃O)Cl·3H₂O (structure by analogy)"]}, "unpaired_electrons": {"+1": 0, "0": 1, "-1": 0}, "capture_of_a_carrier": {"charge_before": 1, "captures": "electron", "zero_phonon_line_eV": 2.22, "relaxation_energy_eV": 0.25, "mean_phonon_energy_meV": 106, "huang_rhys_factor": null, "classical_barrier_to_nonradiative_capture_eV": null, "emission_peak_if_radiative_eV": 1.97, "emission_width_at_300_K_eV": 0.39}}, "ground_state": {"method": "r²SCAN+rVV10", "program": "our DFT code", "energy_above_hull_meV_per_atom": 234, "magnetic_order": "none"}, "notes_on_the_results": {"notes": ["Charges from +1 to −1 were calculated, in a supercell of 96 atoms whose images lie 9.4 Å apart. There, at one mean-value k-point, away from Γ, VASP relaxed twelve defect structures with PBEsol, and then, with r²SCAN+rVV10, the best at each charge that the defect held. A relaxation stops, often at its first step in the second functional, once it is predicted to gain under 4 meV more in the first or 8 meV in the second, and that gain is counted. One that runs out of steps may have up to 50 meV left. The size correction (after Kumagai and Oba) uses a static permittivity of 3.2 to 5.3 by axis. Of three sites it is on the one that is lowest at a charge of +1, by 0.74 and 0.93 eV in PBEsol. Its other charges were started only there, and on another site its levels may differ.", "Aligned by the mean electrostatic potential, HSE06's valence-band top lies 0.27 eV below r²SCAN+rVV10's, and its conduction-band bottom 0.38 eV above r²SCAN+rVV10's, whose gap is 2.00 eV with the supercell's settings. Unless it is said below, a deep level stays put while those edges move, so its depth changes by that edge's shift.", "The formation energies and levels are from single points in our DFT code with r²SCAN+rVV10, at the same k-point, on the structures that VASP relaxed: the perfect cell's and the defect's at charges of +1, 0 and −1. The elements' energies are our DFT code's too, as the chemical potentials are. The structures, the spins, the orbitals that decide which states count and the relaxation that follows a capture are VASP's. So are r²SCAN's own gap and band edges above.", "At a charge of +1, it has 1 C at 1.69 Å, where O had 1 C at 1.23 Å. At a charge of 0, with one unpaired electron and 50% of the atoms' spin on three C, it has 1 C at 1.72 Å, where O had 1 C at 1.23 Å. At a charge of −1, it has 1 C at 1.74 Å, where O had 1 C at 1.23 Å.", "By these energies the crystal can't form from H₂ and O₂ at 1000 K and 1 bar (−0.71 eV for H and −1.10 eV for O), so, of the growths that its competing phases allow, the one that needs the least of those gases is taken, whether or not it is the best. These energies put the crystal 234 meV per atom above its competing phases of other formulas, so it is taken as level with them, which narrows the chemical potentials' range or fixes them.", "At a charge of +1 the defect can capture an electron from the conduction-band bottom, which frees 2.22 eV. The atoms then move, by 1.8 amu^½ Å in mass-weighted distance, and give 0.25 eV to phonons, so the emission peaks at 1.97 eV. Of that relaxation, 0.11 eV is the correction for the cell's size, mostly for the ions' polarisation beyond it. The motion and its forces are only those within the cell. By the forces that set off that motion, the phonons' mean energy is 106 meV. That makes the band 0.39 eV wide at half its height in the cold, and 0.39 eV at 300 K. The classical barrier to capture and the Huang–Rhys factor are too sensitive to the small forces that were left on the initial structure to be given. Any error in HSE06's gap passes into these energies. Stiff modes rule the phonons' mean energy, and far softer ones the atoms' motion, so a Huang–Rhys factor made from that energy couldn't be trusted. In our tests in GaN, this method's emission peaks were 0.15 to 0.9 eV too low.", "With the Fermi level less than 0.02 eV above the valence-band top its energy is below zero, so it would form until it had pushed the Fermi level back. No growth is in equilibrium with so unstable a crystal. Its own atoms' chemical potentials are on average 0.23 eV higher than those that are used, and one element's may be many times that, which would shift the formation energies, but not the levels. The supercell's shape and volume were held, and the strain around this Cl reaches its images, so the formation energies may be too high or too low.", "The level (0/−1) lies inside r²SCAN's own conduction band, and would leave the gap if it moved with that edge to HSE06's. Only the nearest neighbours are listed, so longer bonds may be left out. HSE06 often makes so wide a gap too narrow, by a few tenths of an eV or, in the widest, by over 2 eV, so levels may lie further from one edge or both than is given, and one just inside the true gap may be missed. The edges' error also passes into the formation energies of charged states, and of those with a shallow or localised carrier.", "The remaining notes are on the crystal's structure and ground state.", "Its volume ends 9% smaller and its cell's b ends 7% shorter than in the measured structure from which it began. The calculation leaves out thermal and zero-point expansion."]}, "run_times": {"this_property": ["Our DFT code, r²SCAN single point, 2 runs (48 atoms): 10 s (24 k-points) and 17 s (90 k-points) on 16 vCPUs (Intel Xeon).", "Our DFT code, r²SCAN single point with band energies, 3 runs (48 atoms): from 15 s (48 k-points, bands at 4 k-points) to 19 s (24 k-points, bands at 76 k-points) on 16 vCPUs, summing to 52 s.", "Our DFT code, HSE06 single point with band energies (48 atoms, 24 k-points, bands at 2 k-points): 8.4 min on 16 vCPUs (Intel Xeon).", "Our DFT code, r²SCAN DFPT Γ-point phonons, permittivity and Born charges with their ground state (48 atoms, 36 k-points, further k-points of its own for the field's response): 3.9 min on 16 vCPUs (Intel Xeon).", "pydefect, finite-size charge corrections, 12 runs: 2 to 3 s each on 4 vCPUs (AMD EPYC), summing to 27 s.", "Our DFT code, r²SCAN+rVV10 single point, 4 runs (96 atoms, 1 k-point): from 23 s to 61 s (spin-polarised) on 4 vCPUs (Intel Xeon), summing to 2.5 min.", "Our DFT code, r²SCAN+rVV10 single point with band energies (48 atoms, 48 k-points, bands at 4 k-points): 41 s on 4 vCPUs (Intel Xeon).", "Its runs, timed or not, include those on the perfect crystal, and any on an element, but not those behind its hull of competing phases."]}}